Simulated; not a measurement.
{"formula": "C42H22N8O2", "space_group": "C2", "property": "electric field gradients and quadrupole couplings", "method": {"name": "r²SCAN+rVV10", "program": "dft", "known_error": "In our tests on 74 crystals, 83 quadrupole couplings of various elements lay typically 10% from the measured ones, and within 25% four times in five, though small ones can be far off."}, "notes": ["The gradients are for atoms at rest. Vzz is the tensor's principal value of largest size. A coupling is the size of eQVzz/h, for the isotope's tabulated quadrupole moment Q (Stone, IAEA, INDC(NDS)-0833, 2021). A site's number counts its element's sites in the structure's order.", "Our tests had no ²H, and no ¹⁴N in a molecule. Where water or a CH₃, NH₃ or NH₄ group turns, a measured coupling is an average, and can be far smaller."], "caution": "The crystal's structure or ground state is in some doubt; see the notes after the results.", "structure": {"cell": {"a": 26.349, "b": 7.075, "c": 8.709, "beta": 100.78}, "sites": [["C", "4c", 0.0284, 0, 0.0069], ["C", "4c", 0.0425, 0.8363, 0.2647], ["C", "4c", 0.0504, 0.0861, 0.8916], ["C", "4c", 0.0615, 0.9197, 0.1386], ["C", "4c", 0.0754, 0.7771, 0.3968], ["C", "4c", 0.0866, 0.2912, 0.4267], ["C", "4c", 0.0905, 0.4165, 0.169], ["C", "4c", 0.0947, 0.5501, 0.9146], ["C", "4c", 0.1043, 0.0785, 0.896], ["C", "4c", 0.1154, 0.345, 0.3118], ["C", "4c", 0.1163, 0.9259, 0.149], ["C", "4c", 0.1198, 0.4805, 0.0623], ["C", "4c", 0.1298, 0.7915, 0.4113], ["C", "4c", 0.1365, 0.0005, 0.022], ["C", "4c", 0.1492, 0.8611, 0.2865], ["C", "4c", 0.164, 0.7313, 0.5602], ["C", "4c", 0.1698, 0.3329, 0.3481], ["C", "4c", 0.1743, 0.4726, 0.0997], ["C", "4c", 0.1942, 0.2577, 0.4948], ["C", "4c", 0.1991, 0.3967, 0.2414], ["C", "4c", 0.2043, 0.5437, 0.993], ["H", "4c", 0.0013, 0.8213, 0.2571], ["H", "4c", 0.0365, 0.2145, 0.6925], ["H", "4c", 0.0487, 0.4215, 0.1426], ["H", "4c", 0.0598, 0.7177, 0.4933], ["H", "4c", 0.1199, 0.1406, 0.8007], ["H", "4c", 0.1495, 0.604, 0.6084], ["H", "4c", 0.1654, 0.8401, 0.6504], ["H", "4c", 0.178, 1.0003, 0.0277], ["H", "4c", 0.1908, 0.8686, 0.2921], ["H", "4c", 0.2034, 0.7049, 0.5436], ["H", "4c", 0.2407, 0.3897, 0.268], ["O", "4c", 0.0188, 0.182, 0.7786], ["N", "4c", 0.0652, 0.2538, 0.5265], ["N", "4c", 0.0742, 0.6019, 0.7928], ["N", "4c", 0.2132, 0.1978, 0.6155], ["N", "4c", 0.2286, 0.6043, 0.9069]], "relaxed_in": "r²SCAN+rVV10", "starting_structure": "a measured one from the Crystallography Open Database"}, "values": {"sites": {"C1": {"Vzz_1e21_V_per_m2": 1.21, "asymmetry": 0.76}, "C2": {"Vzz_1e21_V_per_m2": 3.03, "asymmetry": 0.27}, "C3": {"Vzz_1e21_V_per_m2": -3.35, "asymmetry": 0.05}, "C4": {"Vzz_1e21_V_per_m2": 2.68, "asymmetry": 0.17}, "C5": {"Vzz_1e21_V_per_m2": 2.92, "asymmetry": 0.24}, "C6": {"Vzz_1e21_V_per_m2": -3.38, "asymmetry": 0.08}, "C7": {"Vzz_1e21_V_per_m2": 3.27, "asymmetry": 0.31}, "C8": {"Vzz_1e21_V_per_m2": -3.15, "asymmetry": 0.05}, "C9": {"Vzz_1e21_V_per_m2": 2.17, "asymmetry": 0.46}, "C10": {"Vzz_1e21_V_per_m2": -1.89, "asymmetry": 0.49}, "C11": {"Vzz_1e21_V_per_m2": 2.57, "asymmetry": 0.09}, "C12": {"Vzz_1e21_V_per_m2": -1.89, "asymmetry": 0.66}, "C13": {"Vzz_1e21_V_per_m2": 2.94, "asymmetry": 0.32}, "C14": {"Vzz_1e21_V_per_m2": 2.85, "asymmetry": 0.19}, "C15": {"Vzz_1e21_V_per_m2": 2.32, "asymmetry": 0.36}, "C16": {"Vzz_1e21_V_per_m2": 0.57, "asymmetry": 0.37}, "C17": {"Vzz_1e21_V_per_m2": -1.77, "asymmetry": 0.32}, "C18": {"Vzz_1e21_V_per_m2": -1.78, "asymmetry": 0.43}, "C19": {"Vzz_1e21_V_per_m2": -3.31, "asymmetry": 0.04}, "C20": {"Vzz_1e21_V_per_m2": 3.4, "asymmetry": 0.36}, "C21": {"Vzz_1e21_V_per_m2": -3.29, "asymmetry": 0.03}, "H1": {"Vzz_1e21_V_per_m2": 2.85, "asymmetry": 0.07, "isotope": "2H", "quadrupole_coupling_size_MHz": 0.197, "highest_NQR_line_MHz": 0.151}, "H2": {"Vzz_1e21_V_per_m2": 3.32, "asymmetry": 0.15, "isotope": "2H", "quadrupole_coupling_size_MHz": 0.229, "highest_NQR_line_MHz": 0.181}, "H3": {"Vzz_1e21_V_per_m2": 2.8, "asymmetry": 0.08, "isotope": "2H", "quadrupole_coupling_size_MHz": 0.193, "highest_NQR_line_MHz": 0.149}, "H4": {"Vzz_1e21_V_per_m2": 2.8, "asymmetry": 0.06, "isotope": "2H", "quadrupole_coupling_size_MHz": 0.194, "highest_NQR_line_MHz": 0.148}, "H5": {"Vzz_1e21_V_per_m2": 2.85, "asymmetry": 0.07, "isotope": "2H", "quadrupole_coupling_size_MHz": 0.197, "highest_NQR_line_MHz": 0.151}, "H6": {"Vzz_1e21_V_per_m2": 2.8, "asymmetry": 0.03, "isotope": "2H", "quadrupole_coupling_size_MHz": 0.193, "highest_NQR_line_MHz": 0.146}, "H7": {"Vzz_1e21_V_per_m2": 2.76, "asymmetry": 0.03, "isotope": "2H", "quadrupole_coupling_size_MHz": 0.191, "highest_NQR_line_MHz": 0.144}, "H8": {"Vzz_1e21_V_per_m2": 2.82, "asymmetry": 0.07, "isotope": "2H", "quadrupole_coupling_size_MHz": 0.195, "highest_NQR_line_MHz": 0.149}, "H9": {"Vzz_1e21_V_per_m2": 2.8, "asymmetry": 0.07, "isotope": "2H", "quadrupole_coupling_size_MHz": 0.194, "highest_NQR_line_MHz": 0.149}, "H10": {"Vzz_1e21_V_per_m2": 2.83, "asymmetry": 0.02, "isotope": "2H", "quadrupole_coupling_size_MHz": 0.196, "highest_NQR_line_MHz": 0.148}, "H11": {"Vzz_1e21_V_per_m2": 2.83, "asymmetry": 0.09, "isotope": "2H", "quadrupole_coupling_size_MHz": 0.195, "highest_NQR_line_MHz": 0.151}, "O": {"Vzz_1e21_V_per_m2": 14.8, "asymmetry": 0.65, "isotope": "17O", "quadrupole_coupling_size_MHz": 9.16, "highest_NQR_line_MHz": 2.57}, "N1": {"Vzz_1e21_V_per_m2": -7.71, "asymmetry": 0.04, "Vzz_axis": "towards a neighbouring C", "isotope": "14N", "quadrupole_coupling_size_MHz": 3.81, "highest_NQR_line_MHz": 2.9}, "N2": {"Vzz_1e21_V_per_m2": -8.73, "asymmetry": 0.05, "Vzz_axis": "towards a neighbouring C", "isotope": "14N", "quadrupole_coupling_size_MHz": 4.31, "highest_NQR_line_MHz": 3.29}, "N3": {"Vzz_1e21_V_per_m2": -8.46, "asymmetry": 0.11, "Vzz_axis": "towards a neighbouring C", "isotope": "14N", "quadrupole_coupling_size_MHz": 4.18, "highest_NQR_line_MHz": 3.25}, "N4": {"Vzz_1e21_V_per_m2": -8.55, "asymmetry": 0.04, "Vzz_axis": "towards a neighbouring C", "isotope": "14N", "quadrupole_coupling_size_MHz": 4.22, "highest_NQR_line_MHz": 3.21}}}, "ground_state": {"method": "r²SCAN+rVV10", "program": "dft", "energy_above_hull_meV_per_atom": 305, "magnetic_order": "none"}, "notes_on_the_results": {"notes": ["By Löwdin's projections, N2's p orbital along the axis of Vzz holds 1.49 electrons, and the two across it 1.08 each on average; N3's p orbital along the axis of Vzz holds 1.50 electrons, and the two across it 1.09 each on average; N4's p orbital along the axis of Vzz holds 1.50 electrons, and the two across it 1.08 each on average. These counts move charge from anions to cations, so they compare only between sites with like neighbours, and to about 0.03 electron. In our tests such counts followed large changes of a gradient, but not always those of about 10%.", "The remaining notes are on the crystal's structure and ground state.", "In our tests on crystals of molecules, so narrow a gap in r²SCAN+rVV10 was typically 25 to 40% narrower than HSE06's, which may itself be too narrow."]}, "run_times": {"this_property": ["r²SCAN+rVV10 single point with electric field gradients (74 atoms, 64 k-points): 60 s on 16 vCPUs (Intel Xeon).", "r²SCAN+rVV10 single point (74 atoms, 64 k-points): 55 s on 16 vCPUs (AMD EPYC).", "Together these used 31 vCPU-minutes."]}}